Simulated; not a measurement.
{"formula": "Cd2GeSe4", "space_group": "I-42m", "property": "effective masses", "method": {"name": "r²SCAN+rVV10 without spin–orbit coupling or phonons, as the bare bands' conductivity masses, averaged over each edge's carriers at 300 K", "program": "The DFT code and BoltzTraP2 26.3.1", "known_error": "In our tests against HSE06 with spin–orbit coupling, r²SCAN's mean masses were 8% off for the electrons of 12 semiconductors and 13% off for the holes of nine, which were mostly too light."}, "notes": ["A carrier's mass is the harmonic mean over directions.", "The distance to the next band is the least at one k-point, among the states within 0.1 eV of the edge.", "Coordinates of k are in the reciprocal axes of the conventional cell.", "The remaining notes are on the crystal's structure and ground state.", "The gap in r²SCAN+rVV10 is typically 20 to 30% too narrow, by our tests."], "caution": "Some of these results are doubtful; see the notes after them.", "values": {"electron_mass_mₑ": 0.2, "electron_masses_by_direction_mₑ": {"in the ab plane": 0.17, "along c": 0.3}, "electron_density_of_states_mass_mₑ": 0.2, "effective_density_of_conduction_states_at_300_K_per_cm3": 2.2e+18, "conduction_bottom_at": "Γ", "distance_to_the_next_conduction_band_eV": 1.17, "hole_mass_mₑ": 1.1, "hole_masses_by_direction_mₑ": {"in the ab plane": 1.4, "along c": 0.77}, "hole_density_of_states_mass_mₑ": 1.9, "effective_density_of_valence_states_at_300_K_per_cm3": 6.5e+19, "valence_top_at": "zone-boundary point k = (0.5, 0.5, 0)", "distance_to_the_next_valence_band_eV": 0.0}, "structure": {"cell": {"a": 6.107, "c": 10.481}, "sites": [["Cd", "4d", 0, 0.5, 0.25], ["Ge", "2a", 0, 0, 0], ["Se", "8i", 0.2427, 0.2427, 0.1044]], "relaxed_in": "r²SCAN+rVV10", "starting_structure": "a calculated one, made by putting other elements into a structure from the Materials Project or the Crystallography Open Database and relaxing it with the learned potential PET-OMat"}, "ground_state": {"method": "r²SCAN+rVV10", "program": "dft", "energy_above_hull_meV_per_atom": 10, "magnetic_order": "none"}, "notes_on_the_results": {"notes": ["With spin–orbit coupling the valence top is at Γ, so the holes' masses may differ from these.", "The remaining notes are on the crystal's structure and ground state.", "The crystal lies 10 meV per atom above another structure of this formula, one built by analogy with a form of Hg₂GeSe₄, in space group I-4."]}, "run_times": {"this_property": ["r²SCAN+rVV10 single point with band energies, 2 runs (7 atoms, 75 k-points): 17 s (bands at 30 k-points) and 29 s (bands at 63 k-points) on 4 vCPUs (Intel Xeon).", "r²SCAN+rVV10 single point with band energies, 4 runs (7 atoms, 75 k-points): from 7 s (bands at 177 k-points) to 37 s (bands at 320 k-points) on 16 vCPUs, summing to 81 s.", "BoltzTraP2, band interpolation and Boltzmann transport (7 atoms, 4 bands, 497 irreducible k-points): 11 s on 4 vCPUs (AMD EPYC).", "Together these used 25 vCPU-minutes."]}}